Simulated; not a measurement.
{"material": "amorphous Nb₇₈Ga₁₅Si₇ oxide", "nominal_atomic_percent": {"Ga": 4.52, "Nb": 23.53, "O": 69.83, "Si": 2.11}, "how_its_cells_were_made": "The learned potential PET-MAD-S 1.6 cooled 6 melts of about 100 atoms (starting temperature 3500 to 3800 K) at 76 to 83 K/ps, with its pressure corrected to DFT's, to 45% of their starting temperature, and then to 300 K in a few ps. VASP, in r²SCAN+rVV10 without spin, then relaxed each glass's atoms and volume at 0 K. Springs kept the hot anions from pairing. So fast a quench leaves more disorder than a real glass has, and the composition may really crystallise or unmix.", "cell": "Number 6 of 6. One cell's values scatter about the glass's.", "atoms_in_the_cell": {"Ga": 4, "Nb": 24, "O": 70, "Si": 2}, "structure": {"method": "A learned potential's quench, last relaxed in r²SCAN+rVV10 by our DFT code.", "cubic_cell_side_angstrom": 11.417, "positions_angstrom": {"Ga": [[3.2, 3.41, 8.88], [2.1, 6.43, 6.8], [1.86, 1.59, 1.51], [3.74, 5.2, 4.21]], "Nb": [[1.07, 4.71, 11.28], [10.85, 2.14, 6.4], [2.81, 0.87, 7.34], [7.47, 7.18, 2.73], [3.8, 11.37, 3.9], [10.17, 0.88, 3.05], [3.01, 7.99, 4.08], [3.29, 11.3, 10.29], [9.54, 9.7, 10.53], [7.37, 1.86, 5.59], [7.53, 10.38, 3.52], [9.4, 10.32, 7.59], [6.01, 9.59, 0.44], [0.05, 8.07, 0.9], [9.27, 5.85, 0.06], [9.46, 5.42, 5.54], [7.68, 3.7, 2.59], [7.08, 7.59, 8.98], [10.86, 4.68, 8.26], [5.99, 7.1, 5.8], [10.77, 8.84, 4.48], [3.06, 7.57, 11.26], [1.38, 9.05, 8.88], [5.75, 10.6, 6.79]], "O": [[7.76, 6.43, 5.81], [6.73, 7.87, 1.26], [10.77, 1.97, 4.49], [9.27, 5.36, 7.64], [7.88, 6.36, 10.21], [11.3, 6.06, 0.81], [8.19, 0.46, 4.61], [3.86, 3.6, 3.47], [6.05, 3.1, 1.85], [1.89, 10.96, 8.65], [2.35, 0.76, 3.21], [8.85, 2.26, 2.54], [3.18, 1.55, 9.36], [1.09, 3.26, 0.9], [0.58, 5.99, 7.71], [7.9, 9.92, 11.4], [4.42, 8.52, 0.69], [11.01, 2.78, 8.22], [9.98, 9.14, 6.22], [7.61, 10.77, 7.22], [1.61, 4.11, 9.56], [3.36, 5.47, 7.68], [5.11, 5.55, 5.4], [6.2, 8.66, 7.15], [5.87, 10.54, 4.87], [9.91, 7.78, 10.95], [10.39, 6.84, 4.9], [3.58, 2.24, 1.23], [5.9, 6.29, 8.02], [10.97, 9.36, 8.76], [4.71, 4.24, 9.43], [8.53, 8.8, 3.76], [10.56, 4.89, 10.23], [6.19, 10.35, 2.18], [2.28, 6.1, 5.03], [8.78, 2.63, 6.46], [5.02, 11.01, 11.07], [2.18, 0.22, 0.23], [8.54, 8.75, 8.79], [9.42, 11.17, 9.39], [3.57, 9.63, 3.24], [1.16, 1.25, 6.54], [2.03, 8.21, 7.43], [3.55, 11.37, 5.79], [8.76, 11.06, 2.32], [10.13, 0.4, 6.81], [4.45, 10.97, 8.09], [1.22, 7.69, 10.3], [6.09, 8.6, 10.04], [1.19, 8.6, 4.63], [10.92, 4.16, 6.11], [10.84, 8.37, 2.56], [11.05, 9.89, 0.21], [8.92, 4.59, 4.0], [9.04, 6.69, 1.78], [3.29, 2.63, 7.18], [10.72, 10.65, 4.04], [1.86, 8.11, 1.37], [5.01, 1.23, 3.25], [2.56, 5.72, 0.33], [4.07, 8.09, 5.56], [4.09, 6.81, 9.85], [6.78, 5.5, 2.82], [3.71, 6.67, 3.03], [6.22, 7.89, 4.12], [5.98, 1.21, 6.63], [0.05, 1.05, 1.85], [2.96, 9.35, 10.15], [6.82, 3.08, 4.37], [8.49, 4.39, 0.88]], "Si": [[4.54, 5.69, 8.75], [4.58, 2.62, 2.42]]}}, "density": {"method": "The volume that VASP's r²SCAN+rVV10 gave after the learned potential's quench.", "known_error": "It was 4% from the measured density (root mean square) in 45 oxide glasses and dense films.", "g_per_cm3": 4.11}, "thermal_conductivity": {"method": "Calculated by the harmonic theory of Allen and Feldman, in r²SCAN+rVV10 without spin, by our plane-wave PAW DFT code. That relaxed the cell's atoms again at its volume, to 0.003 eV/Å, and found its force constants by perturbation theory, at 500 eV and Γ. They were interpolated to 4×4×4 wavevectors, with the long-ranged forces of the Born charges. A mode's diffusivity sums its couplings to the others by the heat flux, and we gave that sum's delta function a Gaussian's standard deviation of 1.1 meV, which is four spacings of the lower half of the modes. The modes have Bose–Einstein statistics, and the structure is frozen at every temperature. Anharmonicity, the long free paths of sound waves, any electrons' heat and a film's interfaces are left out.", "known_error": "It usually reads low, and it failed its check on films. For about 55 bulk oxide glasses at room temperature, it gave a median 0.8 of the measured value, and 0.65 to 1.1 for eight in ten. About a quarter of those were measured as diffusivities, which we multiplied by our own heat capacities. For 19 oxide and nitride films the median was 0.8 too, but that range was 0.5 to 1.6, and it predicted the changes between one laboratory's films no better than assuming none. In–Zn and In–Ga–Zn oxides read 0.45 to 0.75, and no oxide of Hf or Zr could be checked. Other temperatures are nearly unchecked, and the cold values can be much lower still, as Si₃N₄'s was at 100 K.", "at_300_k_w_per_m_k": 0.687, "along_x_y_and_z_at_300_k_w_per_m_k": [0.778, 0.696, 0.588], "by_temperature_w_per_m_k": {"100 K": 0.365, "150 K": 0.491, "200 K": 0.578, "250 K": 0.641, "300 K": 0.687, "400 K": 0.749, "500 K": 0.786, "600 K": 0.808}}, "dielectric_response": {"method": "Perturbation theory in r²SCAN+rVV10 by our DFT code, on a shifted 2×2×2 mesh, with the ions' part from the harmonic modes at Γ. One soft mode can dominate that part in a cell.", "known_error": "These weren't themselves checked against measurements. In 356 oxide cells both constants were a median 2% above those of a method in VASP, whose static constant erred by about 25% against measured oxides. That one was 1.6 to 1.8 times too high for five of nine films with much La or Zr, and only 0.4 to 0.6 of the four highest measured constants, those of Nb₂O₅, SrTa₂O₆, LaLuO₃ and a bismuth borate.", "electronic_dielectric_constant": 4.11, "static_dielectric_constant": 20.2, "mean_born_charges_e": {"Ga": 3.49, "Nb": 6.04, "O": -2.38, "Si": 3.76}}, "run_times": ["r²SCAN+rVV10 relaxation, perturbation theory with a field and Allen–Feldman sums in our DFT code (100 atoms): 618 s on 16 vCPUs (AMD EPYC)."]}